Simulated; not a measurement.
{"formula": "Cu4ZrTe4", "space_group": "I-42m", "property": "effective masses", "method": {"name": "r²SCAN+rVV10 without spin–orbit coupling or phonons, as the bare bands' conductivity masses, averaged over each edge's carriers at 300 K", "program": "The DFT code and BoltzTraP2 26.3.1", "known_error": "In our tests against HSE06 with spin–orbit coupling, r²SCAN's mean masses were 8% off for the electrons of 12 semiconductors and 13% off for the holes of nine, which were mostly too light."}, "notes": ["A carrier's mass is the harmonic mean over directions.", "The distance to the next band is the least at one k-point, among the states within 0.1 eV of the edge.", "Spin–orbit coupling on its heavy atoms can change the masses markedly.", "Spin–orbit coupling splits a degenerate valence top, and can make the holes' density-of-states mass lighter.", "Coordinates of k are in the reciprocal axes of the conventional cell.", "The remaining notes are on the crystal's structure and ground state.", "r²SCAN+rVV10 puts Cu's and Ag's filled d levels too high, so such a compound's gap is typically 0.6 to 1.1 eV too narrow, and can close."], "values": {"electron_mass_mₑ": 0.82, "electron_masses_by_direction_mₑ": {"in the ab plane": 0.79, "along c": 0.87}, "electron_density_of_states_mass_mₑ": 1.6, "effective_density_of_conduction_states_at_300_K_per_cm3": 5.1e+19, "conduction_bottom_at": "zone-boundary point k = (0, 0, 1)", "distance_to_the_next_conduction_band_eV": 0.07, "hole_mass_mₑ": 0.92, "hole_masses_by_direction_mₑ": {"in the ab plane": 0.79, "along c": 1.4}, "hole_density_of_states_mass_mₑ": 2.0, "effective_density_of_valence_states_at_300_K_per_cm3": 7e+19, "valence_top_at": "Γ", "distance_to_the_next_valence_band_eV": 0.0}, "structure": {"cell": {"a": 5.987, "c": 12.25}, "sites": [["Cu", "4c", 0, 0.5, 0], ["Cu", "4e", 0, 0, 0.2343], ["Zr", "2a", 0, 0, 0], ["Te", "8i", 0.2355, 0.2355, 0.3716]], "relaxed_in": "r²SCAN+rVV10", "starting_structure": "a calculated one from the Alexandria database"}, "ground_state": {"method": "r²SCAN+rVV10", "program": "dft", "energy_above_hull_meV_per_atom": 58, "magnetic_order": "none"}, "notes_on_the_results": {"notes": ["Two bands meet at the valence top."]}, "run_times": {"this_property": ["r²SCAN+rVV10 single point with band energies (9 atoms, 75 k-points, bands at 30 k-points): 22 s on 4 vCPUs (AMD EPYC).", "r²SCAN+rVV10 single point with band energies, 5 runs (9 atoms, 75 k-points): from 17 s (bands at 167 k-points) to 27 s (bands at 320 k-points) on 16 vCPUs (AMD EPYC), summing to 1.8 min.", "BoltzTraP2, band interpolation and Boltzmann transport (9 atoms, 7 bands, 594 irreducible k-points): 28 s on 4 vCPUs (Intel Xeon).", "Together these used 33 vCPU-minutes."]}}